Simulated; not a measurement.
{"formula": "PbCeAg2Cl8", "space_group": "P2/m", "property": "refractive index and optical absorption", "method": {"name": "r²SCAN+rVV10 by independent particles, moved to HSE06's gap, without excitons, local fields, phonons or spin–orbit coupling", "program": "dft", "known_error": "In our tests on 54 crystals with direct gaps over 1.2 eV, it missed the refractive index measured below the gap by 3% on average, while Abbe numbers were about a quarter too high, and absorption near the edge was often only half the measured."}, "notes": ["The onsets share the error of HSE06's gap. In our three tests on gaps that end in an empty f level, HSE06 without spin–orbit coupling lay 0 to 1.1 eV above the measured optical gap.", "In our tests on five halides of Tl or Pb, HSE06's gap with the coupling was 0.4 to 1.0 eV narrower than the measured one.", "Coordinates of k are in the reciprocal axes of the conventional cell.", "The remaining notes are on the crystal's structure and ground state.", "r²SCAN+rVV10 puts Cu's and Ag's filled d levels too high, so such a compound's gap is typically 1 to 2 eV too narrow, and can close."], "caution": "Some of these results are doubtful; see the notes after them.", "structure": {"cell": {"a": 6.16, "b": 8.361, "c": 6.378, "beta": 91.68}, "sites": [["Ag", "2i", 0, 0.2444, 0], ["Pb", "1g", 0.5, 0, 0.5], ["Ce", "1h", 0.5, 0.5, 0.5], ["Cl", "2m", 0.2352, 0, 0.1399], ["Cl", "2n", 0.2383, 0.5, 0.1644], ["Cl", "4o", 0.2563, 0.271, 0.6585]], "relaxed_in": "r²SCAN+rVV10", "starting_structure": "a calculated one from the Alexandria database"}, "values": {"refractive_index_at_long_wavelengths": 2.26, "electronic_permittivity": 5.1, "refractive_index_at_589_nm": 2.23, "refractive_index_at_589_nm_by_polarisation": {"at 45° from a": 1.54, "along b": 2.13, "at 43° from c": 2.86}, "birefringence_at_long_wavelengths": 0.198, "birefringence_at_589_nm": 1.325, "abbe_number": null, "onset_of_direct_absorption_at_1_per_μm_eV": 1.31, "onset_above_band_gap_eV": 0.16, "onset_of_direct_absorption_at_10_per_μm_eV": 1.59, "direct_absorption_at_589_nm_per_μm": 18, "efficiency_of_an_ideal_solar_cell_0.5_μm_thick_by_direct_absorption_percent": 28.0}, "ground_state": {"method": "r²SCAN+rVV10", "program": "dft", "energy_above_hull_meV_per_atom": 53, "magnetic_order": "none"}, "notes_on_the_results": {"notes": ["Every transition is moved up by 0.87 eV, which makes the least direct gap 1.18 eV, as in HSE06. The band gap in HSE06 is 1.15 eV, and without phonons nothing is absorbed between the two.", "The transition across r²SCAN+rVV10's least direct gap, at the zone-boundary point k = (0, 0.5, 0.5), is forbidden or nearly so: its Kane energy 2|p|²/m is under 0.01 eV. No transition at that point up to 3.0 eV higher has a mean Kane energy of 1 eV.", "Some polarisation reaches 1 per μm at 1.27 eV, and at 1.45 eV all of them do, a spread of 0.18 eV. The first polarisation lies along b and the last at 42° from c, 90° apart.", "Up to 8 eV, the mean ε₂, smoothed by 0.1 eV, has 5 peaks, of which the lowest in energy and the most prominent are 3.8 at 1.7 eV, 3.7 at 2.2 eV, 1.1 at 3.4 eV and 3.6 at 5.5 eV.", "Light of 589 nm lies above the direct gap, so the index there is the real part of a complex one, which we haven't tested and which can change fast with the wavelength. The mean index doesn't rise from 656 nm to 486, where it is 2.23 and 1.29, so it has no Abbe number.", "Sunlight (AM1.5G) offers 42.3 mA/cm² above the band gap of 1.15 eV, of which a film 500 nm thick on a mirror, with no reflection at its front, absorbs 35.6. With only the radiative loss of a perfect absorber with that gap, a film's efficiency would be 28.0%. That is as uncertain as the absorption near the edge.", "The shift exceeds the gap that it corrects, so the strength of the absorption near the edge is uncertain. If p, d or f levels of Pb form a band edge, spin–orbit coupling mixes them, which can brighten a weak or forbidden transition, though not one that parity forbids, and can shrink the spread between polarisations. r²SCAN+rVV10 misplaces the f levels of Ce, so the transitions from or to them are unreliable.", "Spin–orbit coupling, which is left out, narrows the least direct gap by 0.15 eV, and may move the onsets by as much.", "The remaining notes are on the crystal's structure and ground state.", "The crystal's relaxation began in space group P-1 with 12 atoms in the primitive cell, and ended within 0.03 Å of the higher symmetry of space group P2/m."]}, "run_times": {"this_property": ["HSE06 single point with band energies (12 atoms, 48 k-points, bands at 4 k-points): 2.4 min on 32 vCPUs (Intel Xeon).", "r²SCAN+rVV10 single point with independent-particle optics (12 atoms, 96 k-points, 48-point k-mesh for the optics, 131 bands, k·p interpolation between the k-points): 38 s on 16 vCPUs (Intel Xeon).", "r²SCAN+rVV10 single point with independent-particle optics (12 atoms, 96 k-points, 1 k-point for the optics, 28 empty bands): 25 s on 16 vCPUs (Intel Xeon).", "Together these used 93 vCPU-minutes."]}}